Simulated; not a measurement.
{"formula": "In2S", "space_group": "R-3m", "property": "band gap", "method": {"name": "HSE06, without phonons or spin–orbit coupling, but for the values that name the coupling", "program": "dft", "known_error": "In our tests HSE06 closed several narrow gaps, of up to 0.3 eV, and an optical one of 0.75 eV. A zero can also be false where the real crystal has a lower symmetry."}, "notes": ["The calculation keeps the crystal's symmetry, so it could miss a gap that needs orbitals or charges to order, or atoms to pair."], "values": {"band_gap_eV": 0.0, "band_gap_with_spin_orbit_eV": 0.0}, "structure": {"cell": {"a": 3.887, "c": 33.845}, "sites": [["In", "6c", 0, 0, 0.1353], ["In", "6c", 0, 0, 0.2991], ["S", "6c", 0, 0, 0.4222]], "relaxed_in": "r²SCAN+rVV10", "starting_structure": "a calculated one from the Open Quantum Materials Database"}, "ground_state": {"method": "r²SCAN+rVV10", "program": "dft", "energy_above_hull_meV_per_atom": 84, "band_gap_eV": 0.0, "magnetic_order": "none"}, "notes_on_the_results": {"notes": ["When HSE06 is made self-consistent with spin–orbit coupling, there is still no gap."]}, "run_times": {"this_property": ["HSE06 single point with band energies (6 atoms, 98 k-points, bands at 4 k-points): 35 s on 16 vCPUs (AMD EPYC).", "r²SCAN+SOC single point with band energies (6 atoms, 196 k-points, with a search for the band edges over many further k-points): 17 s on 16 vCPUs (Intel Xeon).", "HSE06+SOC single point with band energies (6 atoms, 98 k-points, bands at 5 k-points): 73 s on 16 vCPUs (AMD EPYC).", "r²SCAN single point, 2 runs (6 atoms): 6 s (100 k-points) and 12 s (722 k-points) on 4 vCPUs (Intel Xeon).", "r²SCAN single point with band energies (6 atoms, 432 k-points, bands at 160 k-points): 29 s on 4 vCPUs (Intel Xeon).", "Together these used 36 vCPU-minutes."]}}